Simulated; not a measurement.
{"defect": "interstitial H", "place": "4.6 Å into the amorphous Al₂O₃ from interface 2, the N face, (000-1), of Al₀.₂₅Ga₀.₇₅N under Al₂O₃", "stack": "Al₂O₃ on Al₀.₂₅Ga₀.₇₅N(0001)", "series": ["interstitial H in a stack of Al₂O₃ on Al₀.₂₅Ga₀.₇₅N(0001), by its depth at interface 2, the N face, (000-1), of Al₀.₂₅Ga₀.₇₅N under Al₂O₃"], "model": "The clean cell has 285 atoms and is 11.5 × 11.5 Å in the plane. It repeats 13 Å of Al₀.₂₅Ga₀.₇₅N and 11 Å of amorphous Al₂O₃, with no vacuum. The cell is a periodic stack of 13 Å of Al₀.₂₅Ga₀.₇₅N(0001), at GaN's r²SCAN lattice in the plane, and 11 Å of amorphous Al₂O₃, of about 3.2 g/cm³. The alloy's Al atoms lie at random, while its band edges are those of an ordered crystal. The channel's two faces have 12 N–Al, 10 Ga–O, 4 Al–O, 3 N–H and 1 Ga–H bonds. The film has just enough oxygen to close every shell. The learned potentials NEP89 and PET-MAD melted the film and cooled it over about 110 ps, with restraints that kept the faces' chosen bonds, the layers and a small dipole, and hindered its crystallising. It was chosen from several such quenches for a clean gap and a weak field in the channel, in r²SCAN, as Al₂O₃ on GaN(0001), whose elements were then changed. r²SCAN made and undid 24 defects in it, to let it settle, and relaxed its atoms and its period. A real interface has many local structures, and this is only one model. The disorder of so small a cell leaves a built-in field of about 0.6 V/nm in the film, in HSE06, which shifts its levels with depth. The Al₂O₃ has partly ordered, following the crystal, with its O in five planes, so it is no true glass, though its band edges are taken as the glass's.", "method": "Plane-wave PAW DFT in our DFT code, with waves that fade out about a cutoff of 510 eV and end at 561, the one k-point (¼, ¼, ¼) and 0.01 eV of Gaussian smearing. The meta-GGA r²SCAN and the screened hybrid HSE06 each relaxed all the atoms, at a fixed lattice. The learned potential PET-MAD, which knows no charge, relaxed 70 starts near this site and proposed 23 forms. Rough neutral single points, and then the relaxed states' orbitals, suggested which charges could be stable with the Fermi level between about -0.8 and 4.7 eV on HSE06's scale below. No charge past ±4 was tried, nor past ±2 in a cell that differs from the clean one only by an O atom or an added H. r²SCAN relaxed the likeliest forms, and some that were built by rule, with the charge +1, 0 or −1. In each charge that it held, it also relaxed any new form among the lowest two that another learned potential found from those forms and 32 or more distortions. That search had two rounds, whose starts and forms are counted together, repeats included. The second had more and other distortions, and handed up to twice as many forms to r²SCAN. HSE06 relaxed the lowest of them and further starts, with the charge +1, 0 or −1. Each charge's lowest state was then solved again, in every functional, with a free spin and a search for lower electronic states. A charge counts only if it stays at the defect. Its periodic images are removed by this study's own solution of Komsa and Pasquarello's model, with a Gaussian charge and a fitted dipole between layers of calculated permittivity, lined up at the far atoms. As a check, HSE06 relaxed each state again in a cell of twice the area, without that search. A layer's band edges are calculated apart, in the same functional on a k-mesh, and lined up by the potential at its inner atoms. They are the bulk material's, and lack a thin layer's confinement, though a monolayer's are those of the lone sheet. A crystal's have r²SCAN's shift from spin–orbit coupling, which nothing else has, and a glass's lie in the tails of its bands. No energy has vibrations or temperature.", "known_errors": "Against 10 measured levels of dangling bonds at Si and SiC under SiO₂, HSE06 was 0.58 eV off on average (28% of the gap). That failed our check, as it did no better between like cases than predicting no change. On Si its +1/0 levels were on average 0.31 eV too low (28%), and its 0/−1 levels 0.13 eV too high (12%). On SiC those of a C adatom over a second-layer C, which may not be the measured centre, were 2.01 eV too high (62%). On the hollow site, which was tried afterwards, its +1/0 level was 0.43 eV too low (13%), and its 0/−1 level 0.92 eV too high (28%). Against 46 measured levels of main-group defects in bulk crystals, placed in the middle of such stacks' channels, HSE06 gave a value for 43, and was 0.13 eV off on average (7% of the gap). That missed our marks, but beat predicting no change between like cases. Against 24 measured levels of transition metals placed likewise, HSE06 was 0.18 eV off on average (13% of the gap). That passed our check. Against 9 measured levels in insulators, which are less surely assigned, HSE06 gave a value for 7, and was 0.54 eV off on average (8% of the insulator's calculated gap), mostly too low. That missed our marks, but beat predicting no change between like cases. Against 36 measured valence offsets at insulators, HSE06 was 0.73 eV off on average (36% of their size), mostly too low. That missed our marks, but beat predicting no change between like cases. HSE06's isotropic hyperfine couplings were a median of 22% from 9 measured ones. That missed our marks, but beat predicting no change between like cases. This stack's HSE06 barrier for holes from Al₀.₂₅Ga₀.₇₅N into amorphous Al₂O₃, at its (0001) face, is 0.77 eV (77%) under the median of 2 laboratories' measurements. This stack's HSE06 barrier for electrons from Al₀.₂₅Ga₀.₇₅N into amorphous Al₂O₃, at its (0001) face, is 0.64 eV (30%) under one laboratory's measurement. A 4×4 k-mesh moved r²SCAN's formation energies of seven defects by up to 0.03 eV (about 1%) in a stack on Si that is 12 Å wide, and a Si vacancy's by 0.18 eV (about 5%) in one of 11 Å. The search for forms had one round unless the method says two, and it can miss a lower one, above all in a glass. After one round, a harder search put some charge over 0.1 eV lower in r²SCAN in 18 of 70 random defects, by 0.55 eV on average (19% of those formation energies) and up to 1.3. After two, a third round did so in 8 of 50 others, by 0.47 eV on average (23% of those formation energies) and up to 1.0. A state with fewer than two unpaired electrons had our DFT code's light search for lower electronic states, and its standard one lowered none of 180 such states. In 139 defects, VASP's r²SCAN levels on the same structures differed by 0.02 eV on average (0.8% of the first layer's HSE06 gap).", "notes": ["The defect may have further levels in its own layer's wider gap, since a charge whose orbital lies in the bands of Al₀.₂₅Ga₀.₇₅N can't be kept on it here.", "In charge +1 it lies 3.2 Å into the amorphous Al₂O₃ from interface 2, the N face, (000-1), of Al₀.₂₅Ga₀.₇₅N under Al₂O₃.", "At a level outside the gap of Al₀.₂₅Ga₀.₇₅N, one of the two charges would in time give its carrier to those bands. It stays at the defect here, since this thin cell's gap is wider or its own atoms hold it."], "conventions": "Edges, levels and orbitals count from each functional's own valence edge of Al₀.₂₅Ga₀.₇₅N, where that layer comes nearest to the defect. A formation energy has the Fermi level there, and exchanges atoms with H₂ molecules. Atoms keep their numbers in the clean stack. The near atoms' places count from the defect's centre, with z across the layers. Each is at its periodic image nearest that, so a bond may cross the cell's edge. An IAO charge is an atom's charge in our DFT code's intrinsic atomic orbitals. A distortion includes any shift of whole layers against each other, which so small a cell can exaggerate.", "band_edges_eV": {"HSE06": {"Al₀.₂₅Ga₀.₇₅N": {"valence": 0.0, "conduction": 3.71}, "amorphous Al₂O₃": {"valence": -0.66, "conduction": 4.77}}, "HISS": {"Al₀.₂₅Ga₀.₇₅N": {"valence": 0.0, "conduction": 4.6}, "amorphous Al₂O₃": {"valence": -0.9, "conduction": 5.6}}, "TASK": {"Al₀.₂₅Ga₀.₇₅N": {"valence": 0.0, "conduction": 3.67}, "amorphous Al₂O₃": {"valence": -0.48, "conduction": 5.64}}, "r²SCAN": {"Al₀.₂₅Ga₀.₇₅N": {"valence": 0.0, "conduction": 2.89}, "amorphous Al₂O₃": {"valence": -0.41, "conduction": 3.96}}, "G₀W₀ from HSE06, in the bulk crystal, on HSE06's scale, with no like correction to the defect's levels": {"known_error": "G₀W₀'s edges aren't shown to be better than the hybrids'. It has no vertex terms or vibrations, its gap of Si is 1.41 eV, or 26% over the 1.12 measured at room temperature, and a start from r²SCAN made seven crystals' gaps 6 to 15% narrower.", "Al₀.₂₅Ga₀.₇₅N": {"valence": -0.83, "conduction": 3.65}}}, "lowest held charges as the Fermi level rises through the gap of Al₀.₂₅Ga₀.₇₅N": {"HSE06": ["+1", "−1"], "HISS": ["+1", "−1"], "TASK": ["+1", "−1"], "r²SCAN": ["+1", "−1"]}, "charge_transition_levels": [{"charges": "+1/0", "eV": {"HSE06": 4.93, "HISS": 5.45, "TASK": 4.47, "r²SCAN": 4.1}, "against Al₀.₂₅Ga₀.₇₅N": {"over the conduction edge": ["HSE06", "HISS", "TASK", "r²SCAN"]}, "in_HSE06": {"both_charges_can_be_the_lowest": false, "mass_weighted_distortion_angstrom_root_u": 3.9, "note": "The two charges differ in their bonds, so the distortion and any relaxation energy include that rebonding, which may have a barrier.", "from the edges of Al₀.₂₅Ga₀.₇₅N, eV": {"over_valence": 4.93, "under_conduction": -1.22}, "from the edges of amorphous Al₂O₃, eV": {"over_valence": 5.59, "under_conduction": -0.15}, "eV in a cell of twice the area": 4.92}}, {"charges": "+1/−1", "eV": {"HSE06": 3.19, "HISS": 3.66, "TASK": 2.62, "r²SCAN": 2.51}, "against Al₀.₂₅Ga₀.₇₅N": {"in the gap": ["HSE06", "HISS", "TASK", "r²SCAN"]}, "in_HSE06": {"both_charges_can_be_the_lowest": true, "mass_weighted_distortion_angstrom_root_u": 5.3, "note": "The two charges differ in their bonds, so the distortion and any relaxation energy include that rebonding, which may have a barrier.", "from the edges of Al₀.₂₅Ga₀.₇₅N, eV": {"over_valence": 3.19, "under_conduction": 0.53}, "from the edges of amorphous Al₂O₃, eV": {"over_valence": 3.85, "under_conduction": 1.59}, "eV in a cell of twice the area": 3.19}}, {"charges": "0/−1", "eV": {"HSE06": 1.44, "HISS": 1.86, "TASK": 0.76, "r²SCAN": 0.92}, "against Al₀.₂₅Ga₀.₇₅N": {"in the gap": ["HSE06", "HISS", "TASK", "r²SCAN"]}, "in_HSE06": {"both_charges_can_be_the_lowest": false, "mass_weighted_distortion_angstrom_root_u": 3.0, "note": "The two charges differ in their bonds, so the distortion and any relaxation energy include that rebonding, which may have a barrier.", "from the edges of Al₀.₂₅Ga₀.₇₅N, eV": {"over_valence": 1.44, "under_conduction": 2.27}, "from the edges of amorphous Al₂O₃, eV": {"over_valence": 2.11, "under_conduction": 3.33}, "at the fixed atoms of charge 0": {"vertical_level_eV": 3.59, "relaxation_energy_eV": 2.15}, "eV in a cell of twice the area": 1.45}}], "U = E(q+1) + E(q−1) − 2E(q), in eV, by q": {"0": {"HSE06": -3.48, "HISS": -3.59, "TASK": -3.71, "r²SCAN": -3.18}}, "charge_states": [{"charge": "+1", "formation_energy_eV": {"HSE06": -2.46, "HISS": -2.95, "r²SCAN": -1.77}, "in_HSE06": {"net_spin_moment_mu_B": 0, "atoms": [{"atom": "H286", "bonds_angstrom": {"O250": 0.984}, "iao_charge": 0.4}, {"atom": "O250", "bonds_angstrom": {"H286": 0.984, "Al257": 1.889, "Al203": 1.892}, "bond_angles_degrees": [109.7, 111.1, 133.9], "iao_charge": -0.75, "iao_charge_in_the_clean_stack": -0.87}, {"atom": "Al251", "bonds_angstrom": {"O198": 1.799, "O285": 1.809, "O187": 1.824, "N11": 1.852}, "bond_angles_degrees": [98.7, 104.1, 105.9, 109.3, 116.0, 119.7], "iao_charge": 1.27, "iao_charge_in_the_clean_stack": 1.26}], "new_bonds_angstrom": {"O250–H286": 0.98}, "broken_bonds_angstrom": {"O250–Al251": 2.74}, "largest_move_of_a_host_atom_angstrom": {"within 5 Å": 0.51, "beyond": 0.09}, "included_correction_for_periodic_images_eV": 0.12, "near_atoms_angstrom": {"H286": [0.04, -0.03, 1.37], "O250": [0.17, -0.96, 1.09], "O185": [0.72, 1.76, -1.14], "Al203": [1.89, -1.14, 0.32], "O184": [-0.76, 1.51, 1.66], "Al255": [-0.77, 0.82, -2.12], "Al257": [-1.48, -1.84, 0.83], "O191": [-1.39, -2.04, -0.94], "O246": [0.25, -0.57, -2.57], "O237": [2.46, 0.69, 0.71], "O175": [-1.97, 1.54, -0.9], "Al241": [-2.25, 1.19, 0.81], "Al262": [2.38, 1.08, -1.26], "O233": [2.5, -0.72, -1.35], "O235": [-2.66, -0.48, 1.17], "O268": [1.19, -2.7, -0.42], "Al253": [0.21, -2.29, -1.95], "O187": [0.7, 0.36, 3.51], "O198": [-1.42, -1.69, 3.28], "Al251": [0.28, -1.4, 3.79], "O285": [1.57, -2.6, 3.36], "N11": [0.2, -1.38, 5.64]}}, "change of HSE06's formation energy in a cell of twice the area, eV": 0.01, "higher_forms_without_the_electronic_search": {"HSE06": [{"eV_higher": 0.19, "net_spin_moment_mu_B": 0, "new_bonds_angstrom": {"O237–H286": 0.97}, "broken_bonds_angstrom": {"Al195–O237": 2.61, "Al220–O282": 2.63, "O237–Al240": 2.5}}], "r²SCAN": [{"eV_higher": 0.18, "net_spin_moment_mu_B": 0, "new_bonds_angstrom": {"O237–H286": 0.98}, "broken_bonds_angstrom": {"Al195–O237": 2.6, "Al220–O282": 2.63}}, {"eV_higher": 0.22, "net_spin_moment_mu_B": 0, "new_bonds_angstrom": {"O237–H286": 0.98}, "broken_bonds_angstrom": {"Al203–O237": 2.41, "O237–Al262": 2.4}}, {"eV_higher": 0.45, "net_spin_moment_mu_B": 0, "new_bonds_angstrom": {"O184–H286": 1.0}, "broken_bonds_angstrom": {"Al183–O184": 2.52}}, {"eV_higher": 0.87, "net_spin_moment_mu_B": 0, "new_bonds_angstrom": {"O187–H286": 0.99}}]}}, {"charge": "0", "formation_energy_eV": {"HSE06": 2.47, "HISS": 2.5, "r²SCAN": 2.33}, "in_HSE06": {"net_spin_moment_mu_B": 1, "atoms": [{"atom": "H286", "bonds_angstrom": {}, "iao_charge": 0.07}], "largest_move_of_a_host_atom_angstrom": {"within 5 Å": 0.06, "beyond": 0.01}, "hirshfeld_spins": {"H286": 0.48, "O250": 0.14}, "hyperfine_couplings_MHz": [{"atom": "H286", "isotope": "H-1", "isotropic": 1235.9, "principal_values": [1226.2, 1235.5, 1246.1]}, {"atom": "O250", "isotope": "O-17", "isotropic": -67.7, "principal_values": [-115.6, -44.0, -43.4]}, {"atom": "O185", "isotope": "O-17", "isotropic": -42.2, "principal_values": [-58.1, -34.3, -34.1]}, {"atom": "Al203", "isotope": "Al-27", "isotropic": -20.1, "principal_values": [-22.1, -21.7, -16.5]}], "localised_orbitals": [{"eV": 3.15, "spin": "down", "filling": 0.0, "share_on_the_near_atoms": 0.92, "largest_shares": {"H286": 0.55, "O250": 0.12}}], "included_correction_for_periodic_images_eV": 0.0, "near_atoms_angstrom": {"H286": [0.0, 0.0, 0.0], "O250": [0.24, -1.35, 1.5], "Al203": [1.79, -1.17, 0.43], "O185": [0.73, 1.79, -1.14], "Al255": [-0.76, 0.82, -2.09], "O184": [-0.81, 1.6, 1.71], "Al257": [-1.41, -1.89, 0.93], "O191": [-1.36, -2.03, -0.89], "Al241": [-2.22, 1.16, 0.83], "O237": [2.44, 0.7, 0.75], "O175": [-1.97, 1.55, -0.89], "O246": [0.24, -0.56, -2.61], "Al262": [2.37, 1.06, -1.22], "O233": [2.47, -0.72, -1.3], "O235": [-2.64, -0.5, 1.19], "Al253": [0.22, -2.27, -1.94], "O268": [1.21, -2.71, -0.45]}}, "change of HSE06's formation energy in a cell of twice the area, eV": 0.0}, {"charge": "−1", "formation_energy_eV": {"HSE06": 3.91, "HISS": 4.36, "r²SCAN": 3.25}, "in_HSE06": {"net_spin_moment_mu_B": 0, "atoms": [{"atom": "H286", "bonds_angstrom": {"Al255": 1.756}, "iao_charge": -0.29}], "new_bonds_angstrom": {"Al255–H286": 1.76}, "largest_move_of_a_host_atom_angstrom": {"within 5 Å": 0.32, "beyond": 0.1}, "localised_orbitals": [{"eV": 0.32, "spin": "both", "filling": 1.0, "share_on_the_near_atoms": 0.89, "largest_shares": {"H286": 0.43, "O191": 0.11, "O175": 0.09}}], "included_correction_for_periodic_images_eV": 0.11, "near_atoms_angstrom": {"H286": [-0.81, 0.01, -0.32], "O250": [0.25, -1.35, 1.52], "Al203": [1.77, -1.15, 0.46], "Al255": [-0.76, 0.77, -1.9], "O185": [0.77, 1.82, -1.11], "Al257": [-1.38, -1.79, 0.82], "Al241": [-2.08, 1.11, 0.66], "O184": [-0.82, 1.64, 1.74], "O237": [2.44, 0.7, 0.78], "O246": [0.27, -0.56, -2.65], "O191": [-1.37, -2.16, -0.95], "O175": [-1.96, 1.84, -0.95], "O233": [2.47, -0.71, -1.28], "Al262": [2.38, 1.07, -1.21], "O235": [-2.66, -0.48, 1.21], "O268": [1.2, -2.69, -0.45], "Al253": [0.21, -2.27, -1.96]}}, "change of HSE06's formation energy in a cell of twice the area, eV": 0.01, "higher_forms_without_the_electronic_search": {"HSE06": [{"eV_higher": 0.15, "net_spin_moment_mu_B": 0, "new_bonds_angstrom": {"Al183–H286": 1.64, "Al251–H286": 1.82, "Al280–H286": 1.71}}], "r²SCAN": [{"eV_higher": 0.04, "net_spin_moment_mu_B": 0, "new_bonds_angstrom": {"Al203–H286": 1.85, "Al255–H286": 1.91}}, {"eV_higher": 0.19, "net_spin_moment_mu_B": 0, "new_bonds_angstrom": {"Al183–H286": 1.63, "Al251–H286": 1.81, "Al280–H286": 1.7}}, {"eV_higher": 0.66, "net_spin_moment_mu_B": 0, "new_bonds_angstrom": {"Al208–H286": 1.79, "Al226–H286": 1.64, "Al251–H286": 1.71}}, {"eV_higher": 0.78, "net_spin_moment_mu_B": 0, "new_bonds_angstrom": {"Al236–H286": 1.83, "Al240–H286": 1.67, "Al247–O266": 2.11}}]}}], "agreement_of_the_functionals": {"formation_energies_of_one_sign": "3 of 3"}, "run_times": ["r²SCAN relaxation in our DFT code, 26 runs (285 to 286 atoms): 55 to 701 s each on 16 vCPUs (AMD EPYC, AMD EPYC 9755, Intel Xeon).", "search of the defect's forms with the learned potential PET-MAD, 2 runs (286 atoms): 268 to 457 s each on 16 vCPUs (AMD EPYC).", "r²SCAN single point with a search for lower states in our DFT code, 4 runs (285 to 286 atoms): 111 to 251 s each on 16 vCPUs (AMD EPYC, Intel Xeon).", "r²SCAN rough single points on the proposed forms in our DFT code, 6 runs (286 atoms): 86 to 223 s each on 16 vCPUs (AMD EPYC, AMD EPYC 9755).", "relaxations with a learned potential, and not DFT, 6 runs (286 atoms): 9 to 19 s each on one shared H100.", "HSE06 relaxation in our DFT code, 5 runs (285 to 286 atoms): 322 to 751 s each on 16 vCPUs (AMD EPYC, Intel Xeon).", "HSE06 single point with a search for lower states in our DFT code (285 atoms): 36 s on one H200.", "HSE06 relaxation in our DFT code (286 atoms): 422 s on 32 vCPUs (AMD EPYC).", "HSE06 single point with a search for lower states in our DFT code, 5 runs (286 atoms): 36 to 69 s each on one H100.", "HISS single point with a search for lower states in our DFT code, 3 runs (286 atoms): 52 s each on one H100.", "HISS single point with a search for lower states in our DFT code (285 atoms): 59 s on one H200.", "TASK single point with a search for lower states in our DFT code, 3 runs (286 atoms): 12 to 16 s each on one H100.", "TASK single point with a search for lower states in our DFT code (285 atoms): 141 s on 16 vCPUs (AMD EPYC).", "HSE06 relaxation in our DFT code (570 atoms): 31 s on one H200.", "HSE06 relaxation in our DFT code, 3 runs (571 atoms): 38 to 72 s each on one H100."]}